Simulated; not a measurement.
{"formula": "NdTe3", "space_group": "Cmcm", "property": "one free layer's structure and bands, and the energy to peel it off the crystal", "method": {"name": "r²SCAN+rVV10", "program": "our DFT code", "known_error": "In our tests its exfoliation energies lay within the wide scatter of measurements for three crystals and 35% under the one measurement for a fourth, and of gapless layers only graphene has been compared, whose work function it put 0.3 eV too low."}, "notes": ["The layer's values leave out spin–orbit coupling.", "The shortest contact between the crystal's layers is Te–Te.", "The layer was relaxed with about 14 Å of vacuum between its images, keeping its symmetry, and wasn't tested for distortions or unstable vibrations. Its cell is converged to about 0.3% by its stress, with any steps made between relaxations in fixed cells.", "The space group and the ground state are the bulk crystal's, as are the sizes of the errors in the later notes, though their warnings about the method hold for the layer too.", "The remaining notes are on the crystal's structure and ground state.", "Nd is calculated as trivalent, with its 4f electrons held in the core, so their moment and levels are left out. Its PAW file is pslibrary's, regenerated with an added f projector that was set by agreement with VASP.", "The ground state's values with spin–orbit coupling are our DFT code's without it, plus the changes that VASP finds in r²SCAN, since our DFT code can't add it with our PAW files that hold 4f electrons in the core."], "values": {"exfoliation_energy_meV_per_Å2": 22.8, "exfoliation_energy_meV_per_atom": 54, "layer_band_gap_eV": 0.0, "layer_states_at_fermi_level_per_eV_per_atom": 0.2, "layer_work_function_eV": 5.07, "layer_magnetic_order_without_4f_moments": "none", "layer_thickness_between_outermost_nuclei_Å": 9.39, "layer_strain_when_freed_percent": {"least": -0.1, "greatest": 0.2}, "layer_spacing_in_the_crystal_Å": 13.13, "shortest_contact_between_layers_Å": 4.33}, "structure": {"free_layer": {"layer_group_in_its_standard_setting": "pmmn", "cell": {"a": 4.332, "b": 4.408, "gamma": 90.0}, "columns": ["element", "x", "y", "height_Å"], "atoms": [["Nd", 0.75, 0.75, -2.127], ["Nd", 0.25, 0.25, 2.127], ["Te", 0.25, 0.75, -4.695], ["Te", 0.75, 0.25, -4.689], ["Te", 0.25, 0.25, -1.173], ["Te", 0.75, 0.75, 1.173], ["Te", 0.25, 0.75, 4.689], ["Te", 0.75, 0.25, 4.695]], "relaxed_in": "r²SCAN+rVV10"}, "bulk_crystal": {"cell": {"a": 4.336, "b": 26.269, "c": 4.4}, "sites": [["Nd", "4c", 0, 0.169, 0.25], ["Te", "4c", 0, 0.2946, 0.25], ["Te", "4c", 0, 0.5713, 0.25], ["Te", "4c", 0, 0.9285, 0.25]], "relaxed_in": "r²SCAN+rVV10", "starting_structure": "a measured one from the Crystallography Open Database"}}, "ground_state": {"method": "r²SCAN+rVV10", "program": "our DFT code", "energy_above_hull_meV_per_atom": 0, "magnetic_order_without_4f_moments": "none"}, "run_times": {"this_property": ["Our DFT code, r²SCAN+rVV10 single point, 7 runs (8 atoms): from 16 s (169 k-points, spin-polarised, cell with vacuum) to 40 s (845 k-points) on 16 vCPUs (AMD EPYC), summing to 2.7 min.", "Our DFT code, r²SCAN+rVV10 single point, 2 runs (8 atoms, 169 k-points, cell with vacuum): 22 to 24 s each on 4 vCPUs (AMD EPYC).", "Our DFT code, r²SCAN+rVV10 relaxation in a fixed cell, 4 runs (8 atoms, 169 k-points, cell with vacuum): from 12 s (2 steps) to 20 s (4 steps) on 16 vCPUs, summing to 63 s.", "Our DFT code, r²SCAN+rVV10 single point with band energies (8 atoms, 169 k-points, bands at 116 k-points, cell with vacuum): 21 s on 16 vCPUs (AMD EPYC).", "Together these used 69 vCPU-minutes."]}}